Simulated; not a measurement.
{"series": "Ions by the loss of X from Hf(OMe)3X, in the gas", "what_changes": "the ligand X", "about": "These values are gathered from the members' own records, and the series may have further members that aren't given here. A pair of members is compared in the methods that have both. The methods disagree on it if two put it in opposite orders, each by more than any stated margin, and it's otherwise too close to tell if one is within that margin. Signs are counted likewise. A percentage is null where the mean size is within the margin. Agreement between methods doesn't show that they're right.", "quantities": [{"quantity": "the threshold at 0 K of dissociative attachment, with the electron on what is lost, in eV", "methods_and_checks": ["A threshold is the least energy that an electron has to bring for the parts at rest, with no barrier or resonance calculated, and a negative one means that the step gives out energy. Single points in PySCF, in a triple-zeta basis with diffuse functions (quadruple zeta for CCSD(T)), on ωB97X-D3(BJ) structures, with a shared spin–orbit shift and, unless the value is vertical, zero-point energy. A member may never have been made. Each ion has the lowest form that any start reached. Other isomers weren't searched for, and may lie lower. Thresholds of attachment aren't checked against measurements."], "members": [{"member": "e⁻ + HfCp(OMe)3 → Hf(OMe)3 + Cp⁻ (X = Cp)", "ωB97M-V": 2.44, "PBE0-D3(BJ)": 2.32, "r²SCAN-D4": 2.28, "B2GP-PLYP-D3(BJ)": 2.45}, {"member": "e⁻ + Hf(iPr)(OMe)3 → Hf(OMe)3 + iPr⁻ (X = iPr, isopropyl)", "ωB97M-V": 3.29, "PBE0-D3(BJ)": 3.22, "r²SCAN-D4": 3.11, "B2GP-PLYP-D3(BJ)": 3.32}, {"member": "e⁻ + Hf(tBu)(OMe)3 → Hf(OMe)3 + tBu⁻ (X = tBu, tert-butyl)", "ωB97M-V": 3.08, "PBE0-D3(BJ)": 2.98, "r²SCAN-D4": 2.84, "B2GP-PLYP-D3(BJ)": 3.1}, {"member": "e⁻ + Hf(CF3)(OMe)3 → Hf(OMe)3 + CF3⁻ (X = CF3, trifluoromethyl)", "ωB97M-V": 1.8, "PBE0-D3(BJ)": 1.84, "r²SCAN-D4": 1.78, "B2GP-PLYP-D3(BJ)": 1.86}, {"member": "e⁻ + Hf(vinyl)(OMe)3 → Hf(OMe)3 + C2H3⁻ (X = vinyl, vinyl)", "ωB97M-V": 3.08, "PBE0-D3(BJ)": 3.09, "r²SCAN-D4": 3.01, "B2GP-PLYP-D3(BJ)": 3.17}, {"member": "e⁻ + HfPh(OMe)3 → Hf(OMe)3 + Ph⁻ (X = Ph)", "ωB97M-V": 2.78, "PBE0-D3(BJ)": 2.8, "r²SCAN-D4": 2.71, "B2GP-PLYP-D3(BJ)": 2.9}, {"member": "e⁻ + Hf(SiH3)(OMe)3 → Hf(OMe)3 + SiH3⁻ (X = SiH3, silyl)", "ωB97M-V": 1.52, "PBE0-D3(BJ)": 1.53, "r²SCAN-D4": 1.45, "B2GP-PLYP-D3(BJ)": 1.71}, {"member": "e⁻ + Hf(SiMe3)(OMe)3 → Hf(OMe)3 + SiMe3⁻ (X = SiMe3, trimethylsilyl)", "ωB97M-V": 1.96, "PBE0-D3(BJ)": 2.0, "r²SCAN-D4": 1.89, "B2GP-PLYP-D3(BJ)": 2.1}, {"member": "e⁻ + HfCl(OMe)3 → Hf(OMe)3 + Cl⁻ (X = Cl)", "ωB97M-V": 1.86, "PBE0-D3(BJ)": 1.82, "r²SCAN-D4": 1.81, "B2GP-PLYP-D3(BJ)": 1.93}, {"member": "e⁻ + Hf(NHMe)(OMe)3 → Hf(OMe)3 + NHMe⁻ (X = NHMe, methylamido)", "ωB97M-V": 3.8, "PBE0-D3(BJ)": 3.73, "r²SCAN-D4": 3.66, "B2GP-PLYP-D3(BJ)": 3.83}, {"member": "e⁻ + Hf(NHtBu)(OMe)3 → Hf(OMe)3 + NHtBu⁻ (X = NHtBu, tert-butylamido)", "ωB97M-V": 3.62, "PBE0-D3(BJ)": 3.55, "r²SCAN-D4": 3.43, "B2GP-PLYP-D3(BJ)": 3.65}, {"member": "e⁻ + Hf(NiPr2)(OMe)3 → Hf(OMe)3 + NiPr2⁻ (X = NiPr2, diisopropylamido)", "ωB97M-V": 3.29, "PBE0-D3(BJ)": 3.18, "r²SCAN-D4": 3.04, "B2GP-PLYP-D3(BJ)": 3.35}, {"member": "e⁻ + Hf(OMe)4 → Hf(OMe)3 + OCH3⁻ (X = OMe, methoxo)", "ωB97M-V": 3.62, "PBE0-D3(BJ)": 3.5, "r²SCAN-D4": 3.46, "B2GP-PLYP-D3(BJ)": 3.66, "CCSD(T)": 3.62}, {"member": "e⁻ + Hf(OMe)3(OSiMe3) → Hf(OMe)3 + OSiMe3⁻ (X = OSiMe3, trimethylsiloxo)", "ωB97M-V": 3.1, "PBE0-D3(BJ)": 3.04, "r²SCAN-D4": 2.97, "B2GP-PLYP-D3(BJ)": 3.15}, {"member": "e⁻ + Hf(OMe)3(SMe) → Hf(OMe)3 + SMe⁻ (X = SMe, methanethiolato)", "ωB97M-V": 2.1, "PBE0-D3(BJ)": 2.09, "r²SCAN-D4": 2.06, "B2GP-PLYP-D3(BJ)": 2.21}], "agreement": {"margin": 0.05, "all methods": {"on_each_member's_sign": {"agree": 15, "disagree": 0}, "on_each_pair's_order": {"agree": 98, "disagree": 0, "too_close_to_tell": 7}}, "PBE0-D3(BJ) against ωB97M-V": {"on_each_member's_sign": {"agree": 15, "disagree": 0}, "on_each_pair's_order": {"agree": 99, "disagree": 0, "too_close_to_tell": 6}, "mean_difference": -0.0433, "mean_absolute_difference_as_percent_of_the_mean_size": 2.2, "mean_absolute_difference_in_changes_between_members_as_percent_of_their_mean_size": 7.7}, "r²SCAN-D4 against ωB97M-V": {"on_each_member's_sign": {"agree": 15, "disagree": 0}, "on_each_pair's_order": {"agree": 98, "disagree": 0, "too_close_to_tell": 7}, "mean_difference": -0.123, "mean_absolute_difference_as_percent_of_the_mean_size": 4.5, "mean_absolute_difference_in_changes_between_members_as_percent_of_their_mean_size": 9.7}, "B2GP-PLYP-D3(BJ) against ωB97M-V": {"on_each_member's_sign": {"agree": 15, "disagree": 0}, "on_each_pair's_order": {"agree": 100, "disagree": 0, "too_close_to_tell": 5}, "mean_difference": 0.07, "mean_absolute_difference_as_percent_of_the_mean_size": 2.5, "mean_absolute_difference_in_changes_between_members_as_percent_of_their_mean_size": 6.5}}}, {"quantity": "the threshold at 0 K of dissociative ionisation, in eV", "methods_and_checks": ["A threshold is the least energy that an electron has to bring for the parts at rest, with no barrier or resonance calculated, and a negative one means that the step gives out energy. Single points in PySCF, in a triple-zeta basis with diffuse functions (quadruple zeta for CCSD(T)), on ωB97X-D3(BJ) structures, with a shared spin–orbit shift and, unless the value is vertical, zero-point energy. A member may never have been made. Each ion has the lowest form that any start reached. Other isomers weren't searched for, and may lie lower. The check that follows covers only the members that are marked as within it. On 16 measured thresholds of dissociative ionisation (of halomethanes, three hydrides and three carbonyls), ωB97M-V is off by a mean of 0.25 eV (2.1%), which passes the limit of 3% that was set beforehand, as do its trends."], "members": [{"member": "e⁻ + HfCp(OMe)3 → Hf(OMe)3⁺ + Cp + 2 e⁻ (X = Cp)", "ωB97M-V": 10.16, "PBE0-D3(BJ)": 10.03, "r²SCAN-D4": 9.96, "B2GP-PLYP-D3(BJ)": 10.19}, {"member": "e⁻ + Hf(iPr)(OMe)3 → Hf(OMe)3⁺ + iPr + 2 e⁻ (X = iPr, isopropyl)", "ωB97M-V": 8.93, "PBE0-D3(BJ)": 8.79, "r²SCAN-D4": 8.68, "B2GP-PLYP-D3(BJ)": 8.87}, {"member": "e⁻ + Hf(tBu)(OMe)3 → Hf(OMe)3⁺ + tBu + 2 e⁻ (X = tBu, tert-butyl)", "ωB97M-V": 8.88, "PBE0-D3(BJ)": 8.7, "r²SCAN-D4": 8.6, "B2GP-PLYP-D3(BJ)": 8.85}, {"member": "e⁻ + Hf(CF3)(OMe)3 → Hf(OMe)3⁺ + CF3 + 2 e⁻ (X = CF3, trifluoromethyl)", "ωB97M-V": 9.57, "PBE0-D3(BJ)": 9.31, "r²SCAN-D4": 9.27, "B2GP-PLYP-D3(BJ)": 9.41}, {"member": "e⁻ + Hf(vinyl)(OMe)3 → Hf(OMe)3⁺ + C2H3 + 2 e⁻ (X = vinyl, vinyl)", "ωB97M-V": 9.72, "PBE0-D3(BJ)": 9.58, "r²SCAN-D4": 9.47, "B2GP-PLYP-D3(BJ)": 9.67}, {"member": "e⁻ + HfPh(OMe)3 → Hf(OMe)3⁺ + Ph + 2 e⁻ (X = Ph)", "ωB97M-V": 9.84, "PBE0-D3(BJ)": 9.69, "r²SCAN-D4": 9.56, "B2GP-PLYP-D3(BJ)": 9.86}, {"member": "e⁻ + Hf(SiH3)(OMe)3 → Hf(OMe)3⁺ + SiH3 + 2 e⁻ (X = SiH3, silyl)", "ωB97M-V": 8.9, "PBE0-D3(BJ)": 8.82, "r²SCAN-D4": 8.72, "B2GP-PLYP-D3(BJ)": 8.85}, {"member": "e⁻ + Hf(SiMe3)(OMe)3 → Hf(OMe)3⁺ + SiMe3 + 2 e⁻ (X = SiMe3, trimethylsilyl)", "ωB97M-V": 8.81, "PBE0-D3(BJ)": 8.69, "r²SCAN-D4": 8.57, "B2GP-PLYP-D3(BJ)": 8.77}, {"member": "e⁻ + HfCl(OMe)3 → Hf(OMe)3⁺ + Cl + 2 e⁻ (X = Cl)", "ωB97M-V": 11.38, "PBE0-D3(BJ)": 11.31, "r²SCAN-D4": 11.37, "B2GP-PLYP-D3(BJ)": 11.34}, {"member": "e⁻ + Hf(NHMe)(OMe)3 → Hf(OMe)3⁺ + NHMe + 2 e⁻ (X = NHMe, methylamido)", "ωB97M-V": 10.12, "PBE0-D3(BJ)": 9.97, "r²SCAN-D4": 9.91, "B2GP-PLYP-D3(BJ)": 10.09}, {"member": "e⁻ + Hf(NHtBu)(OMe)3 → Hf(OMe)3⁺ + NHtBu + 2 e⁻ (X = NHtBu, tert-butylamido)", "ωB97M-V": 10.29, "PBE0-D3(BJ)": 10.12, "r²SCAN-D4": 10.06, "B2GP-PLYP-D3(BJ)": 10.28}, {"member": "e⁻ + Hf(NiPr2)(OMe)3 → Hf(OMe)3⁺ + NiPr2 + 2 e⁻ (X = NiPr2, diisopropylamido)", "ωB97M-V": 9.96, "PBE0-D3(BJ)": 9.78, "r²SCAN-D4": 9.69, "B2GP-PLYP-D3(BJ)": 9.98}, {"member": "e⁻ + Hf(OMe)4 → Hf(OMe)3⁺ + OCH3 + 2 e⁻ (X = OMe, methoxo)", "ωB97M-V": 11.02, "PBE0-D3(BJ)": 10.84, "r²SCAN-D4": 10.84, "B2GP-PLYP-D3(BJ)": 11.06, "CCSD(T)": 11.12}, {"member": "e⁻ + Hf(OMe)3(OSiMe3) → Hf(OMe)3⁺ + OSiMe3 + 2 e⁻ (X = OSiMe3, trimethylsiloxo)", "ωB97M-V": 11.93, "PBE0-D3(BJ)": 11.75, "r²SCAN-D4": 11.73, "B2GP-PLYP-D3(BJ)": 12.01}, {"member": "e⁻ + Hf(OMe)3(SMe) → Hf(OMe)3⁺ + SMe + 2 e⁻ (X = SMe, methanethiolato)", "ωB97M-V": 9.83, "PBE0-D3(BJ)": 9.75, "r²SCAN-D4": 9.75, "B2GP-PLYP-D3(BJ)": 9.83}], "agreement": {"margin": 0.05, "all methods": {"on_each_member's_sign": {"agree": 15, "disagree": 0}, "on_each_pair's_order": {"agree": 98, "disagree": 1, "too_close_to_tell": 6}}, "PBE0-D3(BJ) against ωB97M-V": {"on_each_member's_sign": {"agree": 15, "disagree": 0}, "on_each_pair's_order": {"agree": 98, "disagree": 0, "too_close_to_tell": 7}, "mean_difference": -0.147, "mean_absolute_difference_as_percent_of_the_mean_size": 1.5, "mean_absolute_difference_in_changes_between_members_as_percent_of_their_mean_size": 5.2}, "r²SCAN-D4 against ωB97M-V": {"on_each_member's_sign": {"agree": 15, "disagree": 0}, "on_each_pair's_order": {"agree": 98, "disagree": 1, "too_close_to_tell": 6}, "mean_difference": -0.211, "mean_absolute_difference_as_percent_of_the_mean_size": 2.1, "mean_absolute_difference_in_changes_between_members_as_percent_of_their_mean_size": 7.9}, "B2GP-PLYP-D3(BJ) against ωB97M-V": {"on_each_member's_sign": {"agree": 15, "disagree": 0}, "on_each_pair's_order": {"agree": 100, "disagree": 0, "too_close_to_tell": 5}, "mean_difference": -0.0187, "mean_absolute_difference_as_percent_of_the_mean_size": 0.4, "mean_absolute_difference_in_changes_between_members_as_percent_of_their_mean_size": 5.8}}}, {"quantity": "the threshold at 0 K of dissociative attachment, with the electron on what remains, in eV", "methods_and_checks": ["A threshold is the least energy that an electron has to bring for the parts at rest, with no barrier or resonance calculated, and a negative one means that the step gives out energy. Single points in PySCF, in a triple-zeta basis with diffuse functions (quadruple zeta for CCSD(T)), on ωB97X-D3(BJ) structures, with a shared spin–orbit shift and, unless the value is vertical, zero-point energy. A member may never have been made. Each ion has the lowest form that any start reached. Other isomers weren't searched for, and may lie lower. Thresholds of attachment aren't checked against measurements."], "members": [{"member": "e⁻ + HfCp(OMe)3 → Hf(OMe)3⁻ + Cp (X = Cp)", "ωB97M-V": 3.89, "PBE0-D3(BJ)": 3.77, "r²SCAN-D4": 3.75, "B2GP-PLYP-D3(BJ)": 3.92}, {"member": "e⁻ + Hf(iPr)(OMe)3 → Hf(OMe)3⁻ + iPr (X = iPr, isopropyl)", "ωB97M-V": 2.66, "PBE0-D3(BJ)": 2.53, "r²SCAN-D4": 2.46, "B2GP-PLYP-D3(BJ)": 2.61}, {"member": "e⁻ + Hf(tBu)(OMe)3 → Hf(OMe)3⁻ + tBu (X = tBu, tert-butyl)", "ωB97M-V": 2.61, "PBE0-D3(BJ)": 2.45, "r²SCAN-D4": 2.39, "B2GP-PLYP-D3(BJ)": 2.59}, {"member": "e⁻ + Hf(CF3)(OMe)3 → Hf(OMe)3⁻ + CF3 (X = CF3, trifluoromethyl)", "ωB97M-V": 3.3, "PBE0-D3(BJ)": 3.05, "r²SCAN-D4": 3.06, "B2GP-PLYP-D3(BJ)": 3.15}, {"member": "e⁻ + Hf(vinyl)(OMe)3 → Hf(OMe)3⁻ + C2H3 (X = vinyl, vinyl)", "ωB97M-V": 3.45, "PBE0-D3(BJ)": 3.33, "r²SCAN-D4": 3.25, "B2GP-PLYP-D3(BJ)": 3.41}, {"member": "e⁻ + HfPh(OMe)3 → Hf(OMe)3⁻ + Ph (X = Ph)", "ωB97M-V": 3.57, "PBE0-D3(BJ)": 3.43, "r²SCAN-D4": 3.34, "B2GP-PLYP-D3(BJ)": 3.59}, {"member": "e⁻ + Hf(SiH3)(OMe)3 → Hf(OMe)3⁻ + SiH3 (X = SiH3, silyl)", "ωB97M-V": 2.63, "PBE0-D3(BJ)": 2.56, "r²SCAN-D4": 2.5, "B2GP-PLYP-D3(BJ)": 2.58}, {"member": "e⁻ + Hf(SiMe3)(OMe)3 → Hf(OMe)3⁻ + SiMe3 (X = SiMe3, trimethylsilyl)", "ωB97M-V": 2.54, "PBE0-D3(BJ)": 2.43, "r²SCAN-D4": 2.36, "B2GP-PLYP-D3(BJ)": 2.5}, {"member": "e⁻ + HfCl(OMe)3 → Hf(OMe)3⁻ + Cl (X = Cl)", "ωB97M-V": 5.11, "PBE0-D3(BJ)": 5.05, "r²SCAN-D4": 5.16, "B2GP-PLYP-D3(BJ)": 5.07}, {"member": "e⁻ + Hf(NHMe)(OMe)3 → Hf(OMe)3⁻ + NHMe (X = NHMe, methylamido)", "ωB97M-V": 3.85, "PBE0-D3(BJ)": 3.72, "r²SCAN-D4": 3.69, "B2GP-PLYP-D3(BJ)": 3.82}, {"member": "e⁻ + Hf(NHtBu)(OMe)3 → Hf(OMe)3⁻ + NHtBu (X = NHtBu, tert-butylamido)", "ωB97M-V": 4.02, "PBE0-D3(BJ)": 3.87, "r²SCAN-D4": 3.84, "B2GP-PLYP-D3(BJ)": 4.01}, {"member": "e⁻ + Hf(NiPr2)(OMe)3 → Hf(OMe)3⁻ + NiPr2 (X = NiPr2, diisopropylamido)", "ωB97M-V": 3.69, "PBE0-D3(BJ)": 3.52, "r²SCAN-D4": 3.48, "B2GP-PLYP-D3(BJ)": 3.72}, {"member": "e⁻ + Hf(OMe)4 → Hf(OMe)3⁻ + OCH3 (X = OMe, methoxo)", "ωB97M-V": 4.75, "PBE0-D3(BJ)": 4.59, "r²SCAN-D4": 4.63, "B2GP-PLYP-D3(BJ)": 4.79, "CCSD(T)": 4.68}, {"member": "e⁻ + Hf(OMe)3(OSiMe3) → Hf(OMe)3⁻ + OSiMe3 (X = OSiMe3, trimethylsiloxo)", "ωB97M-V": 5.66, "PBE0-D3(BJ)": 5.49, "r²SCAN-D4": 5.52, "B2GP-PLYP-D3(BJ)": 5.74}, {"member": "e⁻ + Hf(OMe)3(SMe) → Hf(OMe)3⁻ + SMe (X = SMe, methanethiolato)", "ωB97M-V": 3.56, "PBE0-D3(BJ)": 3.5, "r²SCAN-D4": 3.54, "B2GP-PLYP-D3(BJ)": 3.57}], "agreement": {"margin": 0.05, "all methods": {"on_each_member's_sign": {"agree": 15, "disagree": 0}, "on_each_pair's_order": {"agree": 98, "disagree": 1, "too_close_to_tell": 6}}, "PBE0-D3(BJ) against ωB97M-V": {"on_each_member's_sign": {"agree": 15, "disagree": 0}, "on_each_pair's_order": {"agree": 98, "disagree": 0, "too_close_to_tell": 7}, "mean_difference": -0.133, "mean_absolute_difference_as_percent_of_the_mean_size": 3.6, "mean_absolute_difference_in_changes_between_members_as_percent_of_their_mean_size": 5.2}, "r²SCAN-D4 against ωB97M-V": {"on_each_member's_sign": {"agree": 15, "disagree": 0}, "on_each_pair's_order": {"agree": 98, "disagree": 1, "too_close_to_tell": 6}, "mean_difference": -0.155, "mean_absolute_difference_as_percent_of_the_mean_size": 4.4, "mean_absolute_difference_in_changes_between_members_as_percent_of_their_mean_size": 8.0}, "B2GP-PLYP-D3(BJ) against ωB97M-V": {"on_each_member's_sign": {"agree": 15, "disagree": 0}, "on_each_pair's_order": {"agree": 100, "disagree": 0, "too_close_to_tell": 5}, "mean_difference": -0.0147, "mean_absolute_difference_as_percent_of_the_mean_size": 1.2, "mean_absolute_difference_in_changes_between_members_as_percent_of_their_mean_size": 5.6}}}]}